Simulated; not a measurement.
{"formula": "NaAl(AsO4)F", "space_group": "C2/c", "property": "orbital make-up of the electronic states", "method": {"name": "r²SCAN, with Löwdin's projections of the states", "program": "our DFT code", "known_error": "In our tests on 61 crystals, our DFT code and VASP agreed within 0.05 eV on a centre and 1 point on a share nine times in ten, but another choice of orbitals often changes a share by 10 to 60% of itself, and typically moves a centre by 0.1 eV, or by 0.3 for an early metal's d and 0.7 for a metal's p."}, "notes": ["Our DFT code projects the states on free atoms' orbitals, made orthogonal by Löwdin's method, and our own script averages over energy, so counts and shares are approximate.", "A shell's centre is the mean energy of the middle 80% of its filled states, over all its element's atoms, and its marks are the means around their 10% and 90% points. Its count includes its share of the bonds, so a formally empty shell has one too.", "What a shell has below the lowest energy that is counted, as in the 2s bands of N, O and F, is left out, so its count can be short.", "Energies are from the valence-band top, and states are counted down to −12 eV, or −17 for As 4s. A shell may have gaps between its marks, so its centre is a mean and needn't be a level. Weight in a distant band can pull a mark far out, and the centre too.", "The shares of the highest filled and the lowest empty state are means over any states that are degenerate with them. Those within 0.3 eV can differ, since a flatter band nearby can outweigh that state.", "The remaining notes are on the crystal's structure and ground state.", "The gap in r²SCAN is typically 20 to 30% too narrow, by our tests."], "caution": "Some of these results are doubtful; see the notes after them.", "values": {"filled_shells": {"Al 3p": {"electrons_per_atom": 0.6, "centre_eV": -4.86, "lower_mark_eV": -7.6, "upper_mark_eV": -2.0}, "As 4s": {"electrons_per_atom": 0.5, "centre_eV": -8.62, "lower_mark_eV": -9.1, "upper_mark_eV": -7.0}, "As 4p": {"electrons_per_atom": 1.2, "centre_eV": -4.75, "lower_mark_eV": -5.9, "upper_mark_eV": -2.8}, "O 2p": {"electrons_per_atom": 5.1, "centre_eV": -2.29, "lower_mark_eV": -6.0, "upper_mark_eV": -0.6}, "F 2p": {"electrons_per_atom": 5.7, "centre_eV": -4.46, "lower_mark_eV": -6.5, "upper_mark_eV": -2.4}}, "shares_within_0.3_eV_of_the_valence_band_top_percent": {"O 2p": 98, "F 2p": 1, "the rest": 1}, "shares_within_0.3_eV_of_the_conduction_band_bottom_percent": {"As 4s": 23, "O 2p": 19, "Al 3p": 1, "the rest": 57}, "shares_of_the_highest_filled_state_percent": {"O 2p": 98, "F 2p": 1, "the rest": 1}, "shares_of_the_lowest_empty_state_percent": {"As 4s": 22, "O 2p": 16, "the rest": 61}}, "structure": {"cell": {"a": 6.575, "b": 8.5, "c": 7.009, "beta": 115.5}, "sites": [["Na", "4e", 0, 0.3288, 0.25], ["Al", "4a", 0, 0, 0], ["As", "4e", 0, 0.6857, 0.25], ["O", "8f", 0.1025, 0.2028, 0.6115], ["O", "8f", 0.1994, 0.4361, 0.9157], ["F", "4e", 0, 0.066, 0.25]], "relaxed_in": "r²SCAN", "starting_structure": "a measured one from the Crystallography Open Database"}, "ground_state": {"method": "r²SCAN", "program": "our DFT code", "energy_above_hull_meV_per_atom": 0, "magnetic_order": "none"}, "notes_on_the_results": {"notes": ["The rest of the states lies in shells that aren't named, such as most elements' outer s, or in no orbital, as between the atoms. At the conduction-band bottom it is so large that the named shells are a poor description. Most metals' empty p shells aren't projected on, so their neighbours' counts and shares take in part of that weight."]}, "run_times": {"this_property": ["Our DFT code, r²SCAN single point with density of states (16 atoms, 100 k-points, 1,296-point k-mesh for the density of states): 34 s on 16 vCPUs (AMD EPYC)."]}}